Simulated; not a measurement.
{"formula": "NaBrO3", "space_group": "P2_13", "property": "relaxed structure and ground state", "method": {"name": "optB88-vdW", "program": "VASP 6.6.1", "in_general": "The crystal is relaxed with density functional theory in VASP, a plane-wave PAW code, using optB88-vdW, a nonlocal van der Waals functional, with spin. DFT starts from a learned potential's guess (PET-MAD or PET-OMat) where that lies near the starting structure, and from the starting structure too where the guess goes far. A few collinear magnetic orders are tried wherever a moment survives, and the relaxation keeps the starting symmetry unless such an order lowers it. All this is at 0 K, for perfectly ordered crystals, without zero-point energy, spin–orbit coupling or a Hubbard U. VASP gives the energies, forces and stresses, and our own optimiser moves the atoms and the cell, with the stress corrected for the finite cutoff."}, "values": {"volume_Å3_per_atom": 14.9, "density_g_per_cm3": 3.36, "formation_energy_eV_per_atom": -0.695, "band_gap_eV": 4.35, "least_direct_gap_eV": 4.35, "magnetic_order": "none"}, "structure": {"cell": {"a": 6.68}, "sites": [["Na", "4a", 0.0771, 0.0771, 0.0771], ["Br", "4a", 0.4035, 0.4035, 0.4035], ["O", "12b", 0.0081, 0.2174, 0.3993]], "relaxed_in": "optB88-vdW", "starting_structure": "a measured one from the Crystallography Open Database", "before_relaxation": {"space_group": "P2_13", "cell": {"a": 6.707}, "sites": [["Na", "4a", 0.0775, 0.0775, 0.0775], ["Br", "4a", 0.4067, 0.4067, 0.4067], ["O", "12b", 0.0085, 0.2118, 0.4036]]}}, "measured": ["Measured at an unlisted temperature: a = 6.707 Å (Abrahams and Bernstein, Acta Crystallographica B 33, 3601, 1977; COD 2106225). The relaxed volume is 1.2% smaller. In the measured cell, the relaxed fractional coordinates put every atom within 0.05 Å of its measured place."], "notes_on_the_results": {"notes": ["Relaxed NaBrO₃: space group P2_13, 20 atoms in the primitive cell, 14.90 Å³ per atom, 3.36 g/cm³", "Neighbours: Na has 6 O (3 at 2.39 and 3 at 2.47 Å) [NaO₆ octahedron, angles 82 to 106°]. Br has 3 O at 1.70 Å [BrO₃ trigonal pyramid]. O has 1 Br at 1.70 Å and 2 Na at 2.39 and 2.47 Å.", "Formation energy: −0.695 eV per atom, from bcc Na (space group Im-3m), solid Br₂ (space group Cmce) and O₂ molecules.", "Magnetism: no moments survive from a start with parallel spins.", "Band gap (optB88-vdW): 4.35 eV, direct, at a point near k = (0.4, 0, 0). The valence bands are as high at a point near k = (0.37, 0.03, 0.23), to within 0.01 eV. Here k is in the reciprocal axes of the conventional cell."]}, "run_times": {"this_calculation": ["VASP, optB88-vdW single point, 2 runs (20 atoms): 33 s (5×5×5 k-mesh) and 50 s (3×3×3 k-mesh, spin-polarised, light settings) on 32 vCPUs (AMD EPYC).", "The learned potential PET-OMat, finite-difference Hessian to precondition DFT's relaxation (20 atoms): 8 s on 4 vCPUs (AMD EPYC).", "VASP, optB88-vdW relaxation (20 atoms, 3×3×3 k-mesh, 4 steps): 82 s on 32 vCPUs (AMD EPYC).", "VASP, optB88-vdW single point with band energies (20 atoms, 32 k-points, bands at 60 k-points): 78 s on 32 vCPUs (Intel Xeon).", "Together these used 2.2 vCPU-hours."]}}